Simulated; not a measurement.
{"formula": "SrAl2TeO6", "space_group": "C2/c", "property": "electronic permittivity and Born charges", "method": {"name": "HSE06 perturbation theory, with the ions held, on the structure from r²SCAN", "program": "dft", "known_error": "In our tests of HSE06 on 19 crystals without moments, the electronic permittivity was typically 2% from the measured one, and at worst 35% too low."}, "notes": ["The indices and the reflectance, at normal incidence, hold well below the gap and above the vibrations, and the polarisability is by Clausius and Mossotti's relation. A single permittivity is a mean over directions, and the single index and the reflectance follow from the mean electronic permittivity. The principal indices are listed lowest first, and the birefringence is their spread.", "Tensors have x along a and y in the plane of a and b, and a Born tensor is that of the atom at its site's listed position, with a row for each direction of the field. An element's sites are numbered in the structure's order.", "The structure's stability wasn't tested in HSE06.", "The values leave out spin–orbit coupling.", "The remaining notes are on the crystal's structure and ground state.", "The gap in r²SCAN is typically 20 to 30% too narrow, by our tests."], "values": {"electronic_permittivity": 3.13, "refractive_index": 1.77, "principal_refractive_indices": [1.731, 1.741, 1.833], "birefringence": 0.102, "reflectance_below_the_gap": 0.077, "electronic_polarisability_Å3_per_formula_unit": 13.8, "electronic_permittivity_tensor": [[3.05, 0, 0.12], [0, 3.03, 0], [0.12, 0, 3.31]], "born_charges_e": [{"site": "Sr", "mean": 2.45, "tensor": [[2.12, 0, -0.23], [0, 2.49, 0], [-0.13, 0, 2.74]]}, {"site": "Al", "mean": 2.81, "tensor": [[2.98, -0.27, 0.3], [-0.12, 2.74, -0.14], [0.43, 0.19, 2.72]]}, {"site": "Te", "mean": 3.86, "tensor": [[3.24, 0, 0.81], [0, 3.21, 0], [0.82, 0, 5.12]]}, {"site": "O1", "mean": -1.85, "tensor": [[-1.89, 1.18, -0.1], [0.75, -2.1, -0.01], [-0.07, -0.22, -1.58]]}, {"site": "O2", "mean": -2.14, "tensor": [[-1.96, -0.05, -0.64], [-0.12, -1.61, -0.11], [-0.74, 0.15, -2.84]]}, {"site": "O3", "mean": -1.97, "tensor": [[-1.81, -0.23, 0.15], [-0.19, -1.88, 0.39], [0.03, 0.4, -2.23]]}]}, "structure": {"cell": {"a": 10.398, "b": 9.767, "c": 5.727, "beta": 106.48}, "sites": [["Sr", "4e", 0, 0.158, 0.25], ["Al", "8f", 0.2162, 0.0935, 0.7994], ["Te", "4e", 0, 0.6308, 0.25], ["O", "8f", 0.115, 0.2388, 0.6688], ["O", "8f", 0.1169, 0.3524, 0.1063], ["O", "8f", 0.1682, 0.0147, 0.0392]], "relaxed_in": "r²SCAN", "starting_structure": "a calculated one from the Alexandria database"}, "ground_state": {"method": "r²SCAN", "program": "dft", "energy_above_hull_meV_per_atom": 50, "magnetic_order": "none"}, "run_times": {"this_property": ["HSE06 single point (20 atoms, 12 k-points): 8 s on 16 vCPUs (AMD EPYC).", "HSE06 DFPT permittivity and Born charges with their ground state (20 atoms, 12 k-points, further k-points of its own for the field's response): 57 s on 16 vCPUs (AMD EPYC).", "Together these used 17 vCPU-minutes."]}}